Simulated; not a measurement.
{"material": "amorphous SiO₂/largely crystalline HfO₂ with an oxide layer of 75% Al and 25% Hg", "family": "dipole layers between amorphous silica and largely crystalline hafnia", "design": {"dopant": "Al", "codopant": "Hg", "share": 25}, "added_cations_1e14_per_cm2": {"Al": 5.44, "Hg": 1.81}, "method": "Learned potentials made this structure. NEP89 quenched the two films, and PET-MAD relaxed them, and then, with every mass set to 25 u, melted the middle of the stack at 5000 K, held it at 3200 K for 4.5 ps, cooled it to 1400 K in 9 ps and then to 100 K, and relaxed it. r²SCAN at 500 eV (PAW, Γ point, dipole correction) then relaxed it for up to 12 steps, towards 0.12 eV/Å. Atoms tagged 0 stayed where the potentials put them, and those tagged 2 moved as one body. The undoped stacks' and crystalline oxides' values were calculated beforehand in the DFT code, with the same PAW files. A threshold shift is the vacuum step of a blank, which is the same stack with a layer of HfO₂, less this stack's.", "check_against_measurements": "This method missed its check: for six elements, differences between mean shifts were 0.32 V off, where 0.25 was allowed and predicting no change gives 0.44. That supports a large change's direction, and not its size. The other quantities are unchecked. Measured with Al alone, in other stacks: +40 mV for each 10¹⁴/cm² (Suarez-Segovia et al., IEEE Electron Device Letters), and +0.12 V for 0.56 nm of its oxide (Zheng et al., IEEE Transactions on Electron Devices, 2022). No measured shift was compared for Hg.", "limits": "There is no silicon channel, gate metal or fixed charge, and the layer was put at the interface by hand. The potentials have no explicit long-range electrostatics. PET-MAD's energies favour large dipoles more than r²SCAN's do, so it probably exaggerates differences between layers. The slab's free faces can set its gap. The melt's height is fixed by an assumed volume for each oxide, which the added thickness mostly repeats.", "note": "This is one small glass. Its step scatters from glass to glass by 0.6 to 1.2 V, depending on the layer, so only the mean of many is a prediction. A state's shares are as the DFT code divides it among the atoms, and another division would give other shares.", "zero_of_the_shifts": "The blank only adds HfO₂ to HfO₂, which should shift nothing, yet its vacuum step lies 0.26 ± 0.05 V from that of the stack with no layer, for an unknown cause. So the zero of these shifts is unsure by about that much, and those from the blank were mostly more negative than the measured ones.", "threshold_shift_of_all_cells_V": {"mean": -0.363, "standard_error": 0.088, "cells": 101, "mean_from_the_stack_with_no_layer": -0.082}, "r2SCAN": {"vacuum_step_hafnia_less_silica_eV": -1.713, "slab_gap_eV": 2.994, "highest_filled_state_shares": {"O": 0.94, "Si": 0.0, "Hf": 0.05, "Al": 0.0, "Hg": 0.0}, "lowest_empty_state_shares": {"O": 0.49, "Si": 0.01, "Hf": 0.04, "Al": 0.03, "Hg": 0.43}, "threshold_shift_V": 0.087, "largest_force_left_eV_per_angstrom": 0.075, "dopants": {"Al": {"effective_coordination_number": 4.06, "oxygen_bond_angstrom": 1.779, "share_of_its_oxygens_on_Si": 0.52, "share_of_its_oxygens_on_Hf": 0.52}, "Hg": {"effective_coordination_number": 2.21, "oxygen_bond_angstrom": 2.036, "share_of_its_oxygens_on_Si": 0.2, "share_of_its_oxygens_on_Hf": 0.8}}, "Si_O_Si_bridges": 40, "oxygens_on_one_Si": 16, "O_O_bonds": 0}, "structure_from_the_learned_potentials": {"cell_angstrom": [10.5, 10.5, 29.0], "elements": "O Si O O O O O O O O O O O Si Si Si O O Si Si O O O O Si Si O Si Si O Si O Si O O O O Si O Si Si O O O Si O O O O O Si O O O O O O O Si O Si O Si O O Si Si Si Si O O O O Hf O O O Hf O O O Hf O O Hf O O Hf Hf O O Hf O O O O Hf O O O O Hf Hf O Hf O Hf Hf O Hf O O O Hf O O Hf O O Hf O O O Hf Hf O Hf O O O O Hf Hf O O Hf O O O O O Hf O O O O Al Al O O Hg Al O Al O O Al Hg O O Al O O", "tags": "1001100011101111001100100000111001101100011111010110100111100001110011001211212221112211222111111221212222212112122211212211211122122112211122211111111111111111111", "positions_angstrom": [[0.178, 3.975, 12.992], [8.002, 7.991, 6.244], [7.133, 3.147, 7.615], [7.875, 6.568, 9.66], [1.356, 4.337, 10.549], [8.863, 3.274, 5.707], [6.727, 7.056, 5.857], [1.797, 2.548, 8.694], [9.258, 10.212, 12.523], [5.086, 4.314, 12.553], [2.373, 8.094, 13.098], [3.029, 1.208, 6.78], [6.668, 10.135, 13.017], [8.113, 10.051, 13.691], [1.525, 4.147, 12.168], [7.897, 8.632, 18.747], [7.755, 9.486, 5.582], [6.931, 1.698, 5.358], [5.136, 4.524, 10.961], [2.436, 9.172, 11.894], [6.109, 5.636, 7.99], [7.339, 0.576, 7.718], [9.203, 3.26, 10.633], [2.779, 5.827, 8.596], [5.842, 5.8, 6.403], [6.678, 1.872, 8.485], [9.803, 2.257, 8.163], [6.895, 0.259, 6.16], [4.733, 9.314, 9.8], [3.463, 3.956, 16.324], [1.68, 6.676, 13.564], [10.271, 7.116, 8.375], [10.006, 3.238, 6.844], [0.967, 9.335, 11.278], [6.544, 3.868, 10.414], [5.298, 10.439, 6.162], [5.303, 6.056, 10.532], [7.818, 3.585, 11.414], [10.113, 4.796, 7.29], [2.876, 5.554, 6.996], [8.895, 7.682, 9.033], [7.602, 1.648, 9.802], [8.087, 4.751, 12.471], [5.401, 0.078, 10.565], [9.961, 9.86, 11.099], [2.426, 2.792, 12.415], [8.03, 8.326, 7.828], [3.903, 3.851, 10.111], [1.516, 6.285, 6.411], [7.458, 4.86, 19.835], [3.169, 1.583, 13.11], [4.183, 9.732, 8.327], [7.116, 2.331, 12.339], [0.881, 2.665, 6.195], [4.234, 6.1, 6.272], [9.185, 8.759, 10.204], [2.856, 0.111, 12.567], [3.512, 8.79, 10.755], [2.468, 4.156, 9.407], [3.01, 3.944, 6.802], [10.464, 6.344, 6.951], [6.355, 4.455, 5.588], [4.367, 0.51, 7.365], [2.313, 5.489, 12.624], [10.059, 0.742, 10.258], [6.262, 6.601, 9.347], [2.219, 2.569, 7.114], [7.271, 3.165, 6.002], [9.239, 1.966, 9.648], [5.778, 8.149, 9.374], [9.401, 7.14, 5.945], [5.075, 1.674, 8.268], [9.01, 1.234, 17.722], [9.19, 10.012, 23.214], [3.724, 7.218, 20.062], [1.903, 9.635, 18.476], [5.69, 8.548, 21.821], [9.113, 5.86, 19.476], [2.19, 0.771, 21.634], [2.191, 3.296, 21.822], [7.44, 0.805, 23.59], [7.57, 1.809, 16.412], [0.998, 1.421, 16.922], [7.494, 8.598, 17.153], [7.439, 7.429, 22.11], [3.938, 6.056, 23.582], [7.138, 9.906, 19.384], [4.295, 3.325, 18.094], [2.19, 10.013, 23.215], [3.941, 8.864, 23.642], [9.188, 0.765, 21.631], [5.726, 0.809, 19.524], [7.506, 1.824, 20.049], [8.835, 5.495, 14.975], [2.374, 6.261, 17.844], [7.553, 7.416, 19.802], [7.277, 4.931, 16.279], [3.94, 0.806, 23.586], [2.19, 8.546, 21.823], [8.172, 0.687, 14.901], [5.691, 6.022, 21.629], [3.424, 8.28, 18.449], [3.94, 2.181, 22.115], [9.19, 3.291, 21.826], [5.69, 4.765, 23.211], [7.437, 3.615, 23.641], [3.938, 7.432, 22.112], [8.888, 7.382, 15.73], [7.439, 8.863, 23.637], [5.741, 5.813, 19.494], [4.075, 2.014, 19.905], [0.441, 3.612, 23.641], [8.547, 6.166, 17.522], [5.691, 10.014, 23.214], [9.192, 8.542, 21.823], [0.437, 6.054, 23.591], [10.434, 2.957, 17.828], [4.054, 4.7, 19.593], [9.193, 6.015, 21.63], [2.371, 0.979, 19.079], [2.184, 6.02, 21.632], [3.94, 3.615, 23.64], [4.25, 9.995, 19.193], [9.05, 0.538, 19.594], [0.439, 7.426, 22.116], [0.986, 3.89, 16.314], [1.961, 5.356, 19.592], [2.139, 3.317, 18.653], [0.44, 8.862, 23.642], [7.439, 6.056, 23.582], [10.499, 4.431, 19.192], [2.19, 4.764, 23.214], [7.439, 2.178, 22.116], [0.469, 6.802, 20.004], [4.382, 8.746, 16.467], [0.44, 2.177, 22.115], [5.69, 3.298, 21.82], [0.101, 8.074, 16.238], [9.417, 9.148, 18.929], [3.397, 1.55, 17.363], [5.692, 0.772, 21.633], [9.19, 4.763, 23.214], [0.438, 0.803, 23.586], [0.358, 1.588, 19.671], [8.298, 8.626, 14.379], [5.986, 1.762, 17.7], [6.07, 0.821, 11.959], [5.916, 7.875, 16.642], [4.818, 1.706, 13.066], [0.058, 6.692, 13.386], [0.407, 9.989, 16.534], [2.289, 2.534, 16.226], [2.788, 1.566, 14.728], [5.935, 3.139, 13.483], [6.572, 3.267, 15.125], [6.569, 6.672, 15.616], [2.199, 5.272, 16.349], [3.669, 10.344, 15.542], [5.333, 7.291, 18.164], [8.634, 3.46, 16.86], [9.531, 5.231, 13.376], [2.154, 6.368, 15.062], [5.859, 4.612, 17.715]]}, "structure_after_r2SCAN": {"cell_angstrom": [10.5, 10.5, 29.0], "elements": "O Si O O O O O O O O O O O Si Si Si O O Si Si O O O O Si Si O Si Si O Si O Si O O O O Si O Si Si O O O Si O O O O O Si O O O O O O O Si O Si O Si O O Si Si Si Si O O O O Hf O O O Hf O O O Hf O O Hf O O Hf Hf O O Hf O O O O Hf O O O O Hf Hf O Hf O Hf Hf O Hf O O O Hf O O Hf O O Hf O O O Hf Hf O Hf O O O O Hf Hf O O Hf O O O O O Hf O O O O Al Al O O Hg Al O Al O O Al Hg O O Al O O", "tags": "1001100011101111001100100000111001101100011111010110100111100001110011001211212221112211222111111221212222212112122211212211211122122112211122211111111111111111111", "positions_angstrom": [[0.263, 3.77, 12.955], [8.002, 7.991, 6.244], [7.133, 3.147, 7.615], [7.9, 6.541, 9.647], [1.377, 4.285, 10.535], [8.863, 3.274, 5.707], [6.727, 7.056, 5.857], [1.797, 2.548, 8.694], [9.423, 10.119, 12.523], [5.139, 4.2, 12.527], [2.428, 7.913, 13.004], [3.029, 1.208, 6.78], [6.802, 10.004, 12.884], [8.22, 9.868, 13.606], [1.601, 3.968, 12.123], [7.992, 8.285, 18.589], [7.755, 9.486, 5.582], [6.931, 1.698, 5.358], [5.174, 4.476, 10.943], [2.49, 9.004, 11.812], [6.109, 5.636, 7.99], [7.339, 0.576, 7.718], [9.24, 3.19, 10.616], [2.779, 5.827, 8.596], [5.842, 5.8, 6.403], [6.678, 1.872, 8.485], [9.803, 2.257, 8.163], [6.895, 0.259, 6.16], [4.762, 9.253, 9.761], [3.592, 3.673, 16.202], [1.782, 6.484, 13.5], [10.271, 7.116, 8.375], [10.006, 3.238, 6.844], [1.037, 9.225, 11.179], [6.571, 3.811, 10.372], [5.298, 10.439, 6.162], [5.364, 6.017, 10.556], [7.846, 3.513, 11.374], [10.113, 4.796, 7.29], [2.876, 5.554, 6.996], [8.895, 7.682, 9.033], [7.618, 1.597, 9.793], [8.149, 4.678, 12.417], [5.411, 0.014, 10.533], [10.044, 9.797, 11.061], [2.498, 2.596, 12.298], [8.03, 8.326, 7.828], [3.933, 3.846, 10.075], [1.516, 6.285, 6.411], [7.592, 4.543, 19.684], [3.243, 1.397, 13.016], [4.183, 9.732, 8.327], [7.164, 2.248, 12.29], [0.881, 2.665, 6.195], [4.234, 6.1, 6.272], [9.178, 8.734, 10.215], [2.946, -0.076, 12.486], [3.567, 8.634, 10.68], [2.489, 4.151, 9.388], [3.01, 3.944, 6.802], [10.464, 6.344, 6.951], [6.355, 4.455, 5.588], [4.367, 0.51, 7.365], [2.431, 5.274, 12.604], [10.096, 0.682, 10.222], [6.29, 6.568, 9.348], [2.219, 2.569, 7.114], [7.271, 3.165, 6.002], [9.26, 1.907, 9.632], [5.808, 8.108, 9.318], [9.401, 7.14, 5.945], [5.075, 1.674, 8.268], [9.126, 0.961, 17.611], [9.322, 9.63, 23.076], [3.858, 6.866, 19.919], [2.027, 9.318, 18.291], [5.822, 8.166, 21.682], [9.248, 5.546, 19.338], [2.322, 0.389, 21.496], [2.323, 2.914, 21.684], [7.573, 0.423, 23.452], [7.678, 1.584, 16.334], [1.11, 1.137, 16.792], [7.57, 8.312, 16.994], [7.572, 7.048, 21.972], [4.071, 5.674, 23.443], [7.251, 9.569, 19.224], [4.434, 3.005, 17.962], [2.323, 9.631, 23.077], [4.074, 8.482, 23.503], [9.32, 0.384, 21.493], [5.845, 0.468, 19.396], [7.634, 1.459, 19.919], [8.972, 5.268, 14.9], [2.501, 5.94, 17.729], [7.648, 7.093, 19.675], [7.407, 4.692, 16.171], [4.073, 0.424, 23.447], [2.323, 8.164, 21.685], [8.254, 0.456, 14.845], [5.823, 5.64, 21.491], [3.543, 7.959, 18.316], [4.072, 1.799, 21.976], [9.322, 2.909, 21.687], [5.823, 4.383, 23.072], [7.569, 3.234, 23.502], [4.071, 7.05, 21.974], [8.975, 7.168, 15.592], [7.571, 8.482, 23.499], [5.865, 5.495, 19.348], [4.205, 1.684, 19.776], [0.574, 3.231, 23.502], [8.657, 5.95, 17.41], [5.823, 9.632, 23.076], [9.324, 8.161, 21.684], [0.57, 5.672, 23.452], [10.55, 2.657, 17.702], [4.185, 4.357, 19.468], [9.326, 5.633, 21.491], [2.505, 0.633, 18.95], [2.317, 5.638, 21.493], [4.073, 3.233, 23.502], [4.351, 9.658, 19.097], [9.18, 0.187, 19.448], [0.572, 7.044, 21.977], [1.114, 3.622, 16.206], [2.095, 5.01, 19.46], [2.258, 2.978, 18.507], [0.573, 8.48, 23.504], [7.572, 5.675, 23.444], [10.621, 4.109, 19.08], [2.322, 4.382, 23.075], [7.571, 1.796, 21.978], [0.608, 6.473, 19.874], [4.466, 8.48, 16.33], [0.573, 1.796, 21.976], [5.822, 2.916, 21.682], [0.199, 7.842, 16.049], [9.515, 8.793, 18.76], [3.521, 1.232, 17.225], [5.825, 0.39, 21.495], [9.323, 4.381, 23.076], [0.57, 0.421, 23.448], [0.491, 1.234, 19.559], [8.37, 8.409, 14.234], [6.094, 1.472, 17.593], [6.166, 0.72, 11.891], [5.991, 7.59, 16.482], [4.89, 1.556, 13.005], [0.166, 6.492, 13.296], [0.518, 9.738, 16.372], [2.402, 2.262, 16.14], [2.854, 1.335, 14.622], [5.969, 3.0, 13.438], [6.663, 3.044, 15.057], [6.653, 6.386, 15.468], [2.326, 4.991, 16.218], [3.705, 10.068, 15.409], [5.447, 6.986, 18.01], [8.763, 3.216, 16.764], [9.631, 5.048, 13.289], [2.263, 6.17, 14.996], [5.989, 4.313, 17.6]]}, "run_times": ["melt and quench of 2 cells with the learned potential PET-MAD, 64 runs (163 atoms): 2,232 to 5,127 s each on 4 vCPUs (AMD EPYC, Intel Xeon).", "r²SCAN relaxation, 123 runs (163 atoms): 96 to 1,731 s each on 16 vCPUs (AMD EPYC, Intel Xeon).", "HSE06 single point, 3 runs (163 atoms): 412 to 767 s each on 16 vCPUs (AMD EPYC, Intel Xeon)."]}